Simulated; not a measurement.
{"series": "Knocking H off a surface that it ends, along the normal (class: compound semiconductor)", "what_changes": "the material, its face and the atom", "about": "These values are gathered from the members' own records, and the series may have further members that aren't given here. A pair of members is compared in the methods that have both. The methods disagree on it if two put it in opposite orders, each by more than any stated margin, and it's otherwise too close to tell if one is within that margin. Signs are counted likewise. A percentage is null where the mean size is within the margin. Agreement between methods doesn't show that they're right.", "quantities": [{"quantity": "the least kick that takes it off, in eV", "methods_and_checks": ["Molecular dynamics in r²SCAN in VASP, on few k-points, with each threshold found to within 3%. Where surfaces are compared, each has one site, chosen for its few bonds to the host, and beside a foreign atom if any is. It needn't be the easiest site. A group's atoms all get the same velocity, and the threshold for a recoil of just one of them could be quite different. A sample was searched again in other functionals. Three thresholds in r²SCAN were checked against electron-beam damage. A threshold's largest part is the energy to free an atom, which was checked by 24 elements' cohesive energies, without zero-point or spin–orbit terms. In r²SCAN those are a mean of 0.36 eV (6%) off, and the differences between elements 0.51 eV (25%), of which 94% have the right sign. The three thresholds meet the marks that were set beforehand, and those differences miss theirs, of 20%. Neither check has a surface of this sort, so it's unchecked."], "members": [{"member": "GaAs(100)-(2×2), ending in As dimers with one H each: H from atom 76, with 1 bond to As", "r²SCAN": 3.16}, {"member": "InP(100)-(2×2), ending in P dimers with one H each: H from atom 76, with 1 bond to P", "r²SCAN": 3.44}]}, {"quantity": "the frozen removal energy, in eV", "methods_and_checks": ["In VASP, on few k-points. The energy to take the kicked atoms far away with every atom frozen, theirs and the slab's, as single points on the r²SCAN structure. The slab and the free atoms are each neutral, and each the lowest that a few starting spins led to. The other methods start from r²SCAN's electronic states, and only rVV10 has long-range dispersion. Nothing relaxes, so it's more than a desorption energy. It can't be measured."], "members": [{"member": "GaAs(100)-(2×2), ending in As dimers with one H each: H from atom 76, with 1 bond to As", "r²SCAN": 3.11, "r²SCAN+rVV10": 3.13, "PBEsol": 3.13, "RPBE": 2.91, "HSE06": 3.12}, {"member": "InP(100)-(2×2), ending in P dimers with one H each: H from atom 76, with 1 bond to P", "r²SCAN": 3.36, "r²SCAN+rVV10": 3.38, "PBEsol": 3.4, "RPBE": 3.19, "HSE06": 3.39}], "agreement": {"margin": 0.1, "all methods": {"on_each_member's_sign": {"agree": 2, "disagree": 0}, "on_each_pair's_order": {"agree": 1, "disagree": 0}}, "r²SCAN+rVV10 against r²SCAN": {"on_each_member's_sign": {"agree": 2, "disagree": 0}, "on_each_pair's_order": {"agree": 1, "disagree": 0}, "mean_difference": 0.02, "mean_absolute_difference_as_percent_of_the_mean_size": 0.6, "mean_absolute_difference_in_changes_between_members_as_percent_of_their_mean_size": 0.0}, "PBEsol against r²SCAN": {"on_each_member's_sign": {"agree": 2, "disagree": 0}, "on_each_pair's_order": {"agree": 1, "disagree": 0}, "mean_difference": 0.03, "mean_absolute_difference_as_percent_of_the_mean_size": 0.9, "mean_absolute_difference_in_changes_between_members_as_percent_of_their_mean_size": 8.0}, "RPBE against r²SCAN": {"on_each_member's_sign": {"agree": 2, "disagree": 0}, "on_each_pair's_order": {"agree": 1, "disagree": 0}, "mean_difference": -0.185, "mean_absolute_difference_as_percent_of_the_mean_size": 5.7, "mean_absolute_difference_in_changes_between_members_as_percent_of_their_mean_size": 12.0}, "HSE06 against r²SCAN": {"on_each_member's_sign": {"agree": 2, "disagree": 0}, "on_each_pair's_order": {"agree": 1, "disagree": 0}, "mean_difference": 0.02, "mean_absolute_difference_as_percent_of_the_mean_size": 0.6, "mean_absolute_difference_in_changes_between_members_as_percent_of_their_mean_size": 8.0}}}]}